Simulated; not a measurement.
{"formula": "Ba2CaWO6", "space_group": "I4/m", "property": "Raman spectrum", "method": {"name": "harmonic modes at Γ, from force constants, Born charges and Raman tensors by perturbation theory in r²SCAN, with Placzek's formula for a powder's areas at 532 nm and 300 K, off resonance", "program": "The DFT code, with our own scripts for the modes, their symmetries and their areas", "known_error": "In our tests on 40 insulators, half of 110 measured Raman lines were met within 1.4%, and nine in ten within 7%; the line of largest area was the one that is measured strongest in 8 of 10 crystals (whose spectra we took from memory), and no efficiency was set against a measured one."}, "notes": ["Strongest means of largest area. Widths aren't calculated, and a narrow line may stand taller.", "Only a few kinds of bond are examined in naming a mode's motion, so it may also stretch others.", "The values leave out spin–orbit coupling.", "The remaining notes are on the crystal's structure and ground state.", "In a wide-gap oxide of Ti, V, Nb, Ta, Mo or W, the gap in r²SCAN is typically 0 to 15% below the measured edge of absorption, by our tests."], "caution": "Some of these results are doubtful; see the notes after them.", "structure": {"cell": {"a": 5.928, "c": 8.44}, "sites": [["Ba", "4d", 0, 0.5, 0.25], ["Ca", "2a", 0, 0, 0], ["W", "2b", 0, 0, 0.5], ["O", "4e", 0, 0, 0.2716], ["O", "8h", 0.2442, 0.2998, 0]], "relaxed_in": "r²SCAN", "starting_structure": "a measured one from the Crystallography Open Database"}, "values": {"lines_allowed_by_symmetry": 9, "strongest_line_cm-1": 829, "strongest_line_percent_of_area": 28, "strongest_line_efficiency_1e-9_per_cm_per_sr": 140, "total_efficiency_1e-9_per_cm_per_sr": 510, "lines": [{"frequency_cm-1": 31, "symmetry": "Eg", "area_percent_of_strongest": null, "kinetic_energy_and_motion": "O 98%; turns WO₆ groups"}, {"frequency_cm-1": 101, "symmetry": "Eg", "area_percent_of_strongest": 98, "kinetic_energy_and_motion": "Ba 97%"}, {"frequency_cm-1": 105, "symmetry": "Bg", "area_percent_of_strongest": 44, "kinetic_energy_and_motion": "Ba 100%"}, {"frequency_cm-1": 111, "symmetry": "Ag", "area_percent_of_strongest": 11, "kinetic_energy_and_motion": "O 100%; turns WO₆ groups"}, {"frequency_cm-1": 411, "symmetry": "Eg", "area_percent_of_strongest": 66, "kinetic_energy_and_motion": "O 100%; bends WO₆ groups"}, {"frequency_cm-1": 413, "symmetry": "Bg", "area_percent_of_strongest": 34, "kinetic_energy_and_motion": "O 100%; bends WO₆ groups"}, {"frequency_cm-1": 589, "symmetry": "Ag", "area_percent_of_strongest": 1, "kinetic_energy_and_motion": "O 100%; stretches W–O antisymmetrically"}, {"frequency_cm-1": 590, "symmetry": "Bg", "area_percent_of_strongest": 2, "kinetic_energy_and_motion": "O 100%; stretches W–O antisymmetrically"}, {"frequency_cm-1": 829, "symmetry": "Ag", "area_percent_of_strongest": 100, "kinetic_energy_and_motion": "O 100%; stretches W–O symmetrically"}], "optical_modes_by_where_symmetry_allows_them": {"Raman": "3Ag + 3Bg + 3Eg", "infrared": "4Au + 5Eu", "neither Raman nor infrared": "Bu"}, "mean_electronic_permittivity": 4.17}, "measured": ["The measured highest Raman-active phonon that isn't an LO mode is 834 cm⁻¹, by Raman spectroscopy, on a polycrystal (Andrews et al., Dalton Transactions, 2015).", "A measured frequency includes anharmonicity, which a harmonic one leaves out, and a mode that the measurement doesn't see can lie higher."], "ground_state": {"method": "r²SCAN", "program": "dft", "energy_above_hull_meV_per_atom": 0, "magnetic_order": "none"}, "notes_on_the_results": {"notes": ["Its lines under 50 cm⁻¹ aren't counted among the strongest, in the shares or in the efficiencies. They lie close to the laser's own line, and their areas go nearly as the inverse square of an unsure frequency. As calculated, and in percent of the strongest line above 50 cm⁻¹, the area is 124 at 31 cm⁻¹.", "The line at 101 cm⁻¹ is 98% as strong as the strongest, so a small error could make them change places.", "In the vibration at 829 cm⁻¹, with the largest move of an atom taken as 0.1 Å, the first-order changes of length include +0.10 Å for W–O (1.93 Å long) and −0.10 Å for Ca–O (2.29 Å long).", "For the three strongest lines above 50 cm⁻¹, the sites with at least 15% of the kinetic energy are: O2 (66%) and O1 (34%) in the Ag line at 829 cm⁻¹; Ba (97%) in the Eg line at 101 cm⁻¹; O2 (51%) and O1 (49%) in the Eg line at 411 cm⁻¹. An element's sites are numbered in the structure's order.", "A separate calculation of its harmonic spectrum, by frozen waves, found no imaginary mode at its own wavevectors."]}, "run_times": {"this_property": ["r²SCAN DFPT Γ-point phonons, permittivity and Born charges with their ground state (10 atoms, 4×4×4 k-mesh, further k-points of its own for the field's response): 15 s on 16 vCPUs (AMD EPYC).", "r²SCAN DFPT Raman tensors and χ⁽²⁾ with their ground state (10 atoms, 3×3×3 k-mesh, 4×4×4 k-mesh for the density and further k-points of its own for the field's response): 49 s on 16 vCPUs (AMD EPYC).", "Together these used 17 vCPU-minutes."]}}